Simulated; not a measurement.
{"formula": "Pb3MgNb2O9", "space_group": "Cm", "property": "electric field gradients and quadrupole couplings", "method": {"name": "r²SCAN", "program": "dft", "known_error": "In our tests on 74 crystals, 83 quadrupole couplings of various elements lay typically 10% from the measured ones, and within 25% four times in five, though small ones can be far off."}, "notes": ["The gradients are for atoms at rest. Vzz is the tensor's principal value of largest size. A coupling is the size of eQVzz/h, for the isotope's tabulated quadrupole moment Q (Stone, IAEA, INDC(NDS)-0833, 2021). A site's number counts its element's sites in the structure's order.", "Spin–orbit coupling is left out, which can move the gradients at and beside Pb. In our tests it moved some heavy elements' by next to nothing, and Bi's in Bi₂Se₃ by over half.", "We haven't compared a gradient at Pb1 and Pb2 with measurement, so the known error doesn't cover it.", "The remaining notes are on the crystal's structure and ground state.", "The gap in r²SCAN is typically 20 to 30% too narrow, by our tests."], "caution": "Some of these results are doubtful; see the notes after them.", "structure": {"cell": {"a": 5.682, "b": 17.074, "c": 4.186, "beta": 90.5}, "sites": [["Pb", "2a", 0, 0, 0], ["Pb", "4b", 0.0498, 0.3554, 0.9903], ["Mg", "2a", 0.5464, 0, 0.4427], ["Nb", "4b", 0.0597, 0.1691, 0.4614], ["O", "2a", 0.5858, 0, 0.9249], ["O", "4b", 0.0566, 0.1676, 0.9012], ["O", "4b", 0.2919, 0.2544, 0.3874], ["O", "4b", 0.311, 0.0929, 0.3991], ["O", "4b", 0.3245, 0.414, 0.3852]], "relaxed_in": "r²SCAN", "starting_structure": "a calculated one from the Materials Project"}, "values": {"sites": {"Pb1": {"Vzz_1e21_V_per_m2": -36.9, "asymmetry": 0.12}, "Pb2": {"Vzz_1e21_V_per_m2": -25.0, "asymmetry": 0.24}, "Mg": {"Vzz_1e21_V_per_m2": -1.08, "asymmetry": 0.29, "isotope": "25Mg", "quadrupole_coupling_size_MHz": 5.2, "highest_NQR_line_MHz": 1.54}, "Nb": {"Vzz_1e21_V_per_m2": 9.56, "asymmetry": 0.21, "Vzz_axis": "along c (towards a neighbouring O)", "isotope": "93Nb", "quadrupole_coupling_size_MHz": 74.0, "highest_NQR_line_MHz": 12.3}, "O1": {"Vzz_1e21_V_per_m2": -3.42, "asymmetry": 0.83, "isotope": "17O", "quadrupole_coupling_size_MHz": 2.12, "highest_NQR_line_MHz": 0.575}, "O2": {"Vzz_1e21_V_per_m2": -0.43, "asymmetry": 0.35, "isotope": "17O", "quadrupole_coupling_size_MHz": 0.268, "highest_NQR_line_MHz": 0.079}, "O3": {"Vzz_1e21_V_per_m2": 1.73, "asymmetry": 0.32, "isotope": "17O", "quadrupole_coupling_size_MHz": 1.07, "highest_NQR_line_MHz": 0.315}, "O4": {"Vzz_1e21_V_per_m2": -1.48, "asymmetry": 0.93, "isotope": "17O", "quadrupole_coupling_size_MHz": 0.913, "highest_NQR_line_MHz": 0.244}, "O5": {"Vzz_1e21_V_per_m2": -0.85, "asymmetry": 0.38, "isotope": "17O", "quadrupole_coupling_size_MHz": 0.523, "highest_NQR_line_MHz": 0.153}}}, "ground_state": {"method": "r²SCAN", "program": "dft", "energy_above_hull_meV_per_atom": 16, "magnetic_order": "none"}, "notes_on_the_results": {"notes": ["By Löwdin's projections, Nb's d orbitals hold 3.06 electrons, and dxy + dx²−y² − (dxz + dyz)/2 − dz² is −0.04, with z along the axis of Vzz. These counts move charge from anions to cations, so they compare only between sites with like neighbours, and to about 0.03 electron. A positive imbalance makes Vzz more positive, but uneven p orbitals, which aren't counted, often outweigh it.", "Where the asymmetry is near 1, Vzz's sign and axis say little."]}, "run_times": {"this_property": ["r²SCAN single point with electric field gradients (15 atoms, 216 k-points): 17 s on 16 vCPUs (Intel Xeon).", "r²SCAN single point (15 atoms, 216 k-points): 7 s on 16 vCPUs (AMD EPYC).", "Together these used 6.4 vCPU-minutes."]}}